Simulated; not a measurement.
{"material": "GaN with Dy on 25% of the cation sites, stress-free", "series": ["GaN with 12 X on cation sites, in a cell of 48 formula units, stress-free: the element X changes", "GaN with n Dy on cation sites, in a cell of 48 formula units, stress-free: the number n changes"], "method": "Plane-wave PAW DFT in our DFT code, with static nuclei, in a neutral periodic cell of 48 formula units, Ga36Dy12N48. Structures were searched with the learned potential PET-MAD, which also proposed the steps, and relaxed on r²SCAN+rVV10's forces at the k-point (¼, ¼, ¼). Values in r²SCAN, PBEsol and LDA are each relaxed again in that functional, on its own lattice, and HSE06's are single points on the r²SCAN+rVV10 structures. Energies, gaps and charges are taken on four k-points that include Γ, after a search for lower electronic states, which also tries spin in the main method, and in the others if the gap is narrow. A gap is between the last filled and the first empty level there, a defect's included. The smooth cutoff is centred at 570 eV, or 510 eV in HSE06. The cell's size and c/a are free, and it keeps its hexagonal or cubic shape. The cations are in one fixed quasi-random arrangement. The 4f shell of Dy is held in the core. Coordinations are Hoppe's effective ones, with their weighted bond lengths. The layered structure is the wurtzite's own cell, relaxed with each column's mean buckling held at zero, so it needn't be a minimum. Rock salt and zinc blende have a quasi-random arrangement of their own. Two cells' levels are lined up by the mean electrostatic potential at their N atoms. There is no vibrational, surface or interface energy.", "known_errors": ["The checks against measurements give mean differences, for r²SCAN+rVV10 unless another method is named. Our marks were set beforehand. A value's is in brackets, and changes between compositions or stresses have to be within 50% of their size, with 80% going the right way.", "The lattice constant a, against AlScN and GaScN films: 0.8% off on 13 values (mark 1%); the changes are 31% off; 9 of 9 go the right way. This met our marks.", "The ratio c/a, against AlScN, AlBN, GaScN and ZnMgO films: 0.9% off on 20 values (mark 1.5%); the changes are 33% off; 12 of 12 go the right way. This met our marks.", "The HSE06 gap, against AlScN, AlBN, AlYN and ZnMgO films: 12% off on 13 values (mark 10%); the changes are 39% off; 7 of 8 go the right way. This missed our marks.", "The dopant's share past which rock salt is lower than wurtzite, against where it first appears in films: 33% off on 4 values (mark 25%). This missed our marks. It's 49% against 35 to 40% in AlScN, 37% against 58% in ZnMgO, and 19% against 30% in AlCrN.", "Other dopants weren't checked, nor the effects of vacancies or strain.", "VASP's r²SCAN+rVV10 differs by 1% on 7 energies (of 339 meV per formula unit on average).", "In undoped crystals, on 33 energies (of 350 meV per formula unit on average), the differences from the RPA are 3% for r²SCAN+rVV10, 5% for r²SCAN, 9% for PBEsol, 6% for LDA and 4% for HSE06.", "A doped cell's stress-free phases are searched twice, the second time harder. So a lower form may remain.", "Another quasi-random arrangement of the dopants changed 36 energies between phases by 5% on average, and 27 meV per formula unit at most."], "doubts": ["Some of these results are doubtful; see the notes after them."], "energy_over_the_wurtzite_phase_meV_per_formula_unit": {"layered hexagonal (held flat)": {"r²SCAN+rVV10": 321.5, "r²SCAN": 327.9, "PBEsol": 293.7, "LDA": 304.1, "HSE06": 326.1, "methods_agree_on_the_sign": "yes"}, "rock salt": {"r²SCAN+rVV10": 536.8, "PBEsol": 502.8, "LDA": 511.1, "HSE06": 591.3, "methods_agree_on_the_sign": "yes among these, but there is no value in r²SCAN"}, "zinc blende": {"r²SCAN+rVV10": 73.8, "r²SCAN": 73.3, "PBEsol": 67.6, "LDA": 68.4, "HSE06": 79.7, "methods_agree_on_the_sign": "yes"}}, "lowest_of_these": {"r²SCAN+rVV10": "wurtzite", "r²SCAN": "wurtzite", "PBEsol": "wurtzite", "LDA": "wurtzite", "HSE06": "wurtzite"}, "changes": {"from": "GaN, stress-free", "the layered hexagonal (held flat) phase's energy over the wurtzite phase's, in meV per formula unit": {"r²SCAN+rVV10": -168.7, "r²SCAN": -167.5, "PBEsol": -174.4, "LDA": -182.9, "HSE06": -163.6, "methods_agree_on_the_sign": "yes"}, "the rock salt phase's energy over the wurtzite phase's, in meV per formula unit": {"r²SCAN+rVV10": -354.5, "PBEsol": -357.7, "LDA": -369.5, "HSE06": -363.8, "methods_agree_on_the_sign": "yes among these, but there is no value in r²SCAN"}, "the zinc blende phase's energy over the wurtzite phase's, in meV per formula unit": {"r²SCAN+rVV10": 60.1, "r²SCAN": 59.3, "PBEsol": 56.0, "LDA": 57.6, "HSE06": 60.8, "methods_agree_on_the_sign": "yes"}, "the wurtzite phase's gap, in eV": {"r²SCAN+rVV10": -0.16, "r²SCAN": -0.14, "PBEsol": -0.11, "LDA": -0.17, "HSE06": -0.22, "methods_agree_on_the_sign": "yes"}, "the wurtzite phase's last filled and first empty levels, in eV": {"HSE06": [-0.43, -0.65]}}, "phases": {"wurtzite": {"search": "PET-MAD relaxed 51 starts, of which 51 kept this phase, and r²SCAN+rVV10 refined 2.", "r²SCAN+rVV10": {"a_A": 3.339, "c_A": 5.281, "c_over_a": 1.582, "mean_u": 0.3852, "least_and_most_buckling_of_a_column_A": [0.29, 0.73], "volume_per_cation_site_A3": 25.49, "by_element": {"Ga": {"coordination": 4.0, "bond_A": 1.965, "bader_charge_e": 1.63}, "Dy": {"coordination": 4.0, "bond_A": 2.231, "bader_charge_e": 1.9}, "N": {"coordination": 3.7, "bond_A": 1.998, "bader_charge_e": -1.7}}}, "r²SCAN": {"a_A": 3.347, "c_A": 5.296}, "PBEsol": {"a_A": 3.341, "c_A": 5.281}, "LDA": {"a_A": 3.309, "c_A": 5.233}, "gap_eV": {"r²SCAN+rVV10": 2.21, "r²SCAN": 2.22, "PBEsol": 1.78, "LDA": 1.96, "HSE06": 3.04}}, "layered hexagonal (held flat)": {"r²SCAN+rVV10": {"a_A": 3.477, "c_A": 4.784, "c_over_a": 1.376, "mean_u": 0.5, "least_and_most_buckling_of_a_column_A": [0.0, 0.0], "volume_per_cation_site_A3": 25.05, "by_element": {"Ga": {"coordination": 3.6, "bond_A": 1.972, "bader_charge_e": 1.64}, "Dy": {"coordination": 4.6, "bond_A": 2.258, "bader_charge_e": 1.9}, "N": {"coordination": 3.5, "bond_A": 2.016, "bader_charge_e": -1.71}}}, "r²SCAN": {"a_A": 3.479, "c_A": 4.829}, "PBEsol": {"a_A": 3.484, "c_A": 4.763}, "LDA": {"a_A": 3.453, "c_A": 4.714}, "gap_eV": {"r²SCAN+rVV10": 1.44, "r²SCAN": 1.43, "PBEsol": 1.03, "LDA": 1.23, "HSE06": 2.17}, "last_filled_and_first_empty_levels'_shifts_from_the_wurtzite_phase_eV": {"HSE06": [0.73, -0.15]}}, "rock salt": {"search": "PET-MAD relaxed 51 starts, of which 51 kept this phase, and r²SCAN+rVV10 refined 4.", "r²SCAN+rVV10": {"a_A": 4.489, "volume_per_cation_site_A3": 22.62, "by_element": {"Ga": {"coordination": 4.5, "bond_A": 2.054, "bader_charge_e": 1.63}, "Dy": {"coordination": 5.6, "bond_A": 2.356, "bader_charge_e": 1.95}, "N": {"coordination": 4.3, "bond_A": 2.097, "bader_charge_e": -1.71}}}, "PBEsol": {"a_A": 4.481}, "LDA": {"a_A": 4.438}, "gap_eV": {"r²SCAN+rVV10": 1.89, "PBEsol": 1.45, "LDA": 1.65, "HSE06": 2.6}, "last_filled_and_first_empty_levels'_shifts_from_the_wurtzite_phase_eV": {"HSE06": [0.44, 0.0]}}, "zinc blende": {"search": "PET-MAD relaxed 51 starts, of which 51 kept this phase, and r²SCAN+rVV10 refined 2.", "r²SCAN+rVV10": {"a_A": 4.676, "volume_per_cation_site_A3": 25.55, "by_element": {"Ga": {"coordination": 4.0, "bond_A": 1.968, "bader_charge_e": 1.61}, "Dy": {"coordination": 4.0, "bond_A": 2.219, "bader_charge_e": 1.88}, "N": {"coordination": 3.7, "bond_A": 1.999, "bader_charge_e": -1.68}}}, "r²SCAN": {"a_A": 4.688}, "PBEsol": {"a_A": 4.678}, "LDA": {"a_A": 4.634}, "gap_eV": {"r²SCAN+rVV10": 2.1, "r²SCAN": 2.1, "PBEsol": 1.66, "LDA": 1.84, "HSE06": 2.93}, "last_filled_and_first_empty_levels'_shifts_from_the_wurtzite_phase_eV": {"HSE06": [-0.04, -0.15]}}}, "r²SCAN+rVV10_structure_of_the_wurtzite_phase": {"cell_A": [[10.016, 0.0, 0.0], [0.0, 11.565, 0.0], [0.0, 0.0, 10.561]], "fractional_positions": {"Ga": "0.0003 0.0067 0.9972; 0.1600 0.2524 0.0023; 0.9973 0.1624 0.2503; 0.1605 0.4115 0.2444; 0.9902 0.0021 0.5025; 0.1452 0.2553 0.5000; 0.9911 0.1704 0.7508; 0.1542 0.4160 0.7528; 0.9987 0.4978 0.9952; 0.0037 0.6734 0.2551; 0.1516 0.9221 0.2618; 0.9907 0.4975 0.5046; 0.1510 0.7541 0.5067; 0.9856 0.6626 0.7436; 0.1553 0.9203 0.7455; 0.3271 0.1774 0.2683; 0.5069 0.4066 0.2624; 0.5132 0.2470 0.4990; 0.3318 0.4958 0.0088; 0.5016 0.7479 0.9944; 0.5121 0.9240 0.2607; 0.5148 0.7501 0.5074; 0.5076 0.9110 0.7438; 0.8368 0.2467 0.9969; 0.6726 0.1587 0.2627; 0.6785 0.9955 0.5049; 0.8335 0.2493 0.5064; 0.6782 0.1620 0.7446; 0.8399 0.4171 0.7536; 0.6657 0.5034 0.9973; 0.8368 0.7459 0.9955; 0.8416 0.9202 0.2539; 0.6811 0.5024 0.5085; 0.8341 0.7505 0.5028; 0.6812 0.6723 0.7526; 0.8442 0.9141 0.7461", "Dy": "0.1405 0.7527 0.9926; 0.3321 0.9982 0.0165; 0.5076 0.2589 0.0121; 0.3338 0.9940 0.4784; 0.3224 0.1627 0.7364; 0.5095 0.4168 0.7362; 0.3325 0.6737 0.2418; 0.3224 0.4920 0.4808; 0.3309 0.6720 0.7433; 0.6793 0.9908 0.9927; 0.8429 0.4116 0.2440; 0.6713 0.6739 0.2415", "N": "0.0001 0.0045 0.1871; 0.1593 0.2473 0.1913; 0.9922 0.1630 0.4378; 0.1304 0.4076 0.4262; 0.9967 0.0087 0.6874; 0.1364 0.2607 0.6838; 0.9987 0.1697 0.9387; 0.1636 0.4164 0.9426; 0.0224 0.5175 0.1782; 0.1520 0.7676 0.2011; 0.9949 0.6619 0.4424; 0.1366 0.9105 0.4432; 0.9978 0.5006 0.6906; 0.1375 0.7582 0.6947; 0.9714 0.6475 0.9244; 0.1538 0.9334 0.9280; 0.3307 0.0062 0.2378; 0.5033 0.2408 0.2237; 0.3260 0.1932 0.4559; 0.5259 0.4114 0.4513; 0.3326 0.9737 0.6919; 0.5191 0.2325 0.6823; 0.3219 0.1781 0.9474; 0.4984 0.4373 0.9430; 0.3361 0.4759 0.2043; 0.5011 0.7785 0.1758; 0.3317 0.6883 0.4632; 0.5298 0.9059 0.4420; 0.3118 0.4888 0.6873; 0.5263 0.7516 0.6893; 0.3358 0.6603 0.9667; 0.4985 0.9008 0.9249; 0.6731 0.0004 0.2053; 0.8317 0.2284 0.1832; 0.6750 0.1600 0.4477; 0.8323 0.4129 0.4546; 0.6768 0.9961 0.6943; 0.8331 0.2530 0.6917; 0.6829 0.1715 0.9270; 0.8326 0.4129 0.9469; 0.6519 0.4898 0.1817; 0.8561 0.7627 0.1810; 0.6731 0.6629 0.4514; 0.8362 0.9134 0.4409; 0.6948 0.5141 0.6933; 0.8357 0.7548 0.6868; 0.6696 0.6687 0.9457; 0.8622 0.9021 0.9298"}}, "notes_on_the_results": {"doubts": ["In r²SCAN, the rock salt phase distorted past our own limit of 0.40 Å rms. It ended 1.09 Å rms from that lattice's sites."]}, "run_times": ["one phase's search with PET-MAD, and its r²SCAN+rVV10 relaxations in our DFT code, 6 runs (96 atoms): 132 to 962 s each on 8 vCPUs (Intel Xeon).", "one route's r²SCAN+rVV10 relaxations and elastic bands in our DFT code, with starts and steps from PET-MAD (96 atoms): 779 s on 8 vCPUs (AMD EPYC).", "r²SCAN+rVV10 single points in our DFT code, with a search for lower electronic states and Bader charges (96 atoms): 3,503 s on 8 vCPUs (Intel Xeon).", "the phases, bands and saddle relaxed again in r²SCAN, in our DFT code, with steps from PET-MAD (96 atoms): 1,045 s on 8 vCPUs (Intel Xeon).", "r²SCAN single points in our DFT code, with a search for lower electronic states (96 atoms): 670 s on 8 vCPUs (Intel Xeon).", "the phases, bands and saddle relaxed again in PBEsol, in our DFT code, with steps from PET-MAD (96 atoms): 483 s on 8 vCPUs (AMD EPYC).", "PBEsol single points in our DFT code, with a search for lower electronic states (96 atoms): 375 s on 8 vCPUs (Intel Xeon).", "the phases, bands and saddle relaxed again in LDA, in our DFT code, with steps from PET-MAD (96 atoms): 727 s on 8 vCPUs (Intel Xeon).", "LDA single points in our DFT code, with a search for lower electronic states (96 atoms): 240 s on 8 vCPUs (AMD EPYC).", "HSE06 single points in our DFT code, with a search for lower electronic states (96 atoms): 3,985 s on 16 vCPUs (Intel Xeon 6975P-C)."]}